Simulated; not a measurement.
{"formula": "GeAsS", "space_group": "Pnna", "property": "band gap under pressure", "method": {"name": "r²SCAN+rVV10, from cells of slightly less and more volume with the shape and atoms relaxed, at 0 K", "program": "dft", "known_error": "In our tests of r²SCAN on nine mostly stiff crystals without moments, the gap's dE/d ln V was on average 1.0 eV from the measured one and its dE/dP 7 meV per GPa, though a soft crystal's error per GPa can be many times that."}, "notes": ["Its molecules, chains or layers are only weakly bound to one another, so the modulus, and any slope per GPa, is rough.", "The remaining notes are on the crystal's structure and ground state.", "The gap in r²SCAN+rVV10 is typically 20 to 30% too narrow, by our tests."], "values": {"gap_slope_with_pressure_meV_per_GPa": -60.4, "gap_slope_with_log_volume_eV": 1.37, "least_direct_gap_slope_with_log_volume_eV": 2.13, "hydrostatic_bulk_modulus_GPa": 22.6}, "structure": {"cell": {"a": 4.981, "b": 10.004, "c": 11.635}, "sites": [["Ge", "4c", 0.25, 0, 0.2373], ["Ge", "4d", 0.6909, 0.25, 0.25], ["As", "8e", 0.0814, 0.5897, 0.8751], ["S", "8e", 0.0743, 0.651, 0.3811]], "relaxed_in": "r²SCAN+rVV10", "starting_structure": "a guess, made by putting other elements into another crystal's structure, and relaxing or resizing it with learned potentials"}, "ground_state": {"method": "r²SCAN+rVV10", "program": "dft", "energy_above_hull_meV_per_atom": 0, "band_gap_eV": 2.1, "magnetic_order": "none"}, "notes_on_the_results": {"notes": ["With 2% less and more volume (steps of 0.02 in ln V), and the shape and atoms relaxed, the pressure changes by +0.50 and −0.41 GPa, which is a bulk modulus of 22.6 GPa. Each 1% of volume changes a by 0.10%, b by 0.10% and c by 0.80%.", "The r²SCAN+rVV10 gap changes by −28 meV when squeezed and by +27 meV when stretched, so dE/d ln V is 1.37 eV and dE/dP is −60.4 meV per GPa.", "The least direct gap changes by −43 meV when squeezed and by +42 meV when stretched, so its dE/d ln V is 2.13 eV and its dE/dP is −94.0 meV per GPa."]}, "run_times": {"this_property": ["r²SCAN+rVV10 relaxation in a fixed cell, 6 runs (24 atoms, 72 k-points): from 27 s (3 steps) to 50 s (5 steps) on 16 vCPUs, summing to 3.7 min.", "r²SCAN+rVV10 single point with band energies, 3 runs (24 atoms, 16 k-points): from 13 s to 17 s (both of those: bands at 18 k-points) on 16 vCPUs (AMD EPYC), summing to 46 s.", "Together these used 71 vCPU-minutes."]}}